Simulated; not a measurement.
{"formula": "Ag3WCl8", "space_group": "C222", "property": "effective masses", "method": {"name": "r²SCAN+U+rVV10 without spin–orbit coupling or phonons, as the bare bands' conductivity masses, averaged over each edge's carriers at 300 K", "program": "The DFT code and BoltzTraP2 26.3.1", "known_error": "We have no test on magnets, whose masses depend strongly on the functional and the U."}, "notes": ["A carrier's mass is the harmonic mean over directions.", "The distance to the next band is the least at one k-point, among the states within 0.1 eV of the edge.", "A density-of-states mass is that of one band with both spins which would hold as many carriers.", "Spin–orbit coupling on its heavy atoms can change the masses markedly.", "The moments are held in their order, which a real crystal may have lost at 300 K. Another order, even of nearly the same energy, can halve or double a heavy mass.", "Values are capped at 50 mₑ. A heavier mass is only rough, and the interpolation's noise can make it far too light.", "These masses can depend strongly on the U, and with the same U two codes differed by a quarter in one of our tests. Real carriers in such a crystal may hop as small polarons, which are left out.", "Coordinates of k are in the reciprocal axes of the conventional cell.", "The remaining notes are on the crystal's structure and ground state.", "The magnetic orders were compared without spin–orbit coupling, which is strong on W, and can change which is lowest.", "r²SCAN+U+rVV10 can choose the wrong magnetic order, or give one to a crystal that really has none.", "A U can give moments to a compound with one d electron that really has none, as it does the metal SrVO₃, and VO₂, whose ions really pair."], "caution": "Some of these results are doubtful; see the notes after them.", "structure": {"cell": {"a": 8.859, "b": 8.246, "c": 8.306}, "sites": [["Ag", "2a", 0, 0, 0], ["Ag", "4k", 0.25, 0.25, 0.8719], ["W", "2d", 0, 0, 0.5], ["Cl", "4g", 0, 0.3007, 0], ["Cl", "4h", 0, 0.2762, 0.5], ["Cl", "8l", 0.1936, 0.0115, 0.3007]], "relaxed_in": "r²SCAN+U+rVV10 (U = 3 eV on W)", "starting_structure": "a calculated one from the Alexandria database"}, "values": {"electron_mass_mₑ": 2.5, "electron_masses_by_direction_mₑ": {"along a": 1.7, "along c": 2.6, "along b": 4.2}, "electron_density_of_states_mass_mₑ": 1.8, "effective_density_of_conduction_states_at_300_K_per_cm3": 6e+19, "conduction_bottom_at": "zone-boundary point k = (0, 0, 0.5)", "distance_to_the_next_conduction_band_of_its_spin_eV": 0.2, "distance_to_the_conduction_bottom_of_the_other_spin_eV": 0.66, "hole_mass_mₑ": 2.2, "hole_masses_by_direction_mₑ": {"along b": 1.1, "along c": 2.3, "along a": "over 50"}, "hole_density_of_states_mass_mₑ": 3.6, "effective_density_of_valence_states_at_300_K_per_cm3": 1.7e+20, "valence_top_at": "zone-boundary point k = (0.5, 0.5, 0)", "distance_to_the_next_valence_band_of_its_spin_eV": 0.4, "distance_to_the_valence_top_of_the_other_spin_eV": 0.12}, "ground_state": {"method": "r²SCAN+U+rVV10", "program": "dft", "energy_above_hull_meV_per_atom": 55, "magnetic_order": "ferromagnetic", "kind_of_order_is_decided_in_this_method": false}, "notes_on_the_results": {"notes": ["Holes, whose edge lies at the zone-boundary point k = (0.5, 0.5, 0): 1.12 mₑ along b, 2.29 along c and 200 along a, with a harmonic mean of 2.24. Their density-of-states mass, that of one band with both spins which would hold as many carriers as all their valleys do, is 3.63 mₑ. At the edge's own wavevector, the next band of its spin lies 0.82 eV lower. Among the states within 0.1 eV of the edge, that vertical distance falls to about 0.40 eV. The other spin's edge lies about 0.12 eV lower.", "HSE06 puts the conduction bottom at zone-boundary point k = (1, 0, 0.5), so the electrons' masses may differ from these.", "HSE06 puts the valence top near k = (0, 0.5, 0), so the holes' masses may differ from these.", "The gap of these bands, 0.47 eV, is well under HSE06's, 0.96, so their edges may be other states than the real ones, or have other shapes.", "The remaining notes are on the crystal's structure and ground state.", "The magnetic order is undecided, since the lowest states are too close to rank with confidence.", "The gap depends on the order: in r²SCAN+U+rVV10 and on the same k-points, another state, with opposed spins and no net moment, has a gap that is 0.11 eV wider.", "The gap in r²SCAN+U+rVV10 may be too narrow, but a U on Mo or W can also open a gap in a crystal that is really a metal."]}, "run_times": {"this_property": ["r²SCAN+U+rVV10 single point with band energies, 5 runs (12 atoms, 144 k-points, spin-polarised): from 32 s (bands at 42 k-points) to 99 s (bands at 320 k-points) on 16 vCPUs (Intel Xeon), summing to 6.1 min.", "BoltzTraP2, band interpolation and Boltzmann transport (12 atoms, 6 bands, 515 irreducible k-points): 6 s on 4 vCPUs (AMD EPYC).", "Together these used 98 vCPU-minutes."]}}